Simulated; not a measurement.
{"formula": "Ir2FeSi", "space_group": "P4/mmm", "property": "relaxed structure and formation energy", "method": {"name": "r²SCAN", "program": "our DFT code", "known_error": "On magnetic metals in our tests, it missed measured formation enthalpies by 0.08 eV per atom and volumes by 2% on average. Its competing phases and elements may have used any of our builds. Put on one zero, their energies agreed within 0.13 meV per atom in nine of ten, but about one magnetic run in fifty ended in another state."}, "notes": ["A learned potential took the relaxation's first steps, and DFT finished it. No distortion of lower symmetry was looked for, except any that an order of spins or orbitals brings, so the crystal may be unstable against one.", "The values with spin–orbit coupling rest on a further run, with no atom moved and the spins started along c. All the others leave it out. In our tests on six compounds, our DFT code and VASP differed by 0.01 eV per atom on average in the coupling's effect on the formation energy.", "The hull is built from a list of measured and predicted phases of these elements, in the same method. Most of those were relaxed by a learned potential and then loosely by DFT, which in a few left the potential's cell as it was.", "In our tests the cohesive energies of 22 transition metals missed by 0.4 eV per atom on average, and a compound carries its elements' errors in proportion.", "The states at the Fermi level are averaged over about 0.1 eV.", "The formation energy is relative to fcc Ir, ferromagnetic bcc Fe and diamond Si.", "r²SCAN puts the magnetic metals Cr, Fe and Co too low in energy beside many of their compounds, so one that has been made can seem unstable, most of all where that element is among its competing phases. In our tests, the formation energies of CoSb, Co₂P, Zr₂Co, HfCo₂, FeGe, FeSi and Cr₃Si lay about 0.1 to 0.2 eV per atom above measured ones, but those of Pt's alloys with Cr or Fe (CrPt₃, FePt, FePt₃ and Fe₃Pt) lay about as far below.", "r²SCAN can give a metal moments that are too large, or that the real one lacks, and can choose the wrong order."], "values": {"formation_energy_eV_per_atom": -0.414, "energy_above_hull_meV_per_atom": 77, "cohesive_energy_eV_per_atom": 6.31, "band_gap_eV": 0.0, "states_at_fermi_level_per_eV_per_atom": 0.32, "unenhanced_sommerfeld_coefficient_mJ_per_K2_per_mol_of_atoms": 0.76, "density_g_per_cm3": 14.66, "volume_Å3_per_atom": 13.26, "magnetic_order": "antiferromagnetic", "kind_of_order_is_decided_in_this_method": true, "net_moment_μB_per_formula_unit": 0.0, "formation_energy_with_spin_orbit_eV_per_atom": -0.39, "band_gap_with_spin_orbit_eV": 0.0, "states_at_fermi_level_with_spin_orbit_per_eV_per_atom": 0.33, "dimensions_of_bonding": 3, "is_polar": false, "nearest_neighbours_Å": {"Ir–Si": 2.47, "Ir–Fe": 2.73}, "neighbours": {"Ir": "4 Si at 2.47 Å, 4 Fe at 2.73 Å and 5 Ir (4 at 2.83 and 1 at 2.91 Å)", "Fe": "8 Ir at 2.73 Å and 4 Fe at 2.83 Å [cuboctahedron]", "Si": "8 Ir at 2.47 Å and 4 Si at 2.83 Å"}, "shortest_distances_of_other_pairs_Å": {"Fe–Si": 3.32}, "lowest_mixture_of_other_formulas": [{"formula": "Ir3Si2", "space_group": "P-3m1", "share_of_atoms": 0.625, "formation_energy_eV_per_atom": -0.68, "structure_is_by_analogy": true}, {"formula": "Fe3Ir", "space_group": "P4/mmm", "share_of_atoms": 0.25, "formation_energy_eV_per_atom": -0.164, "structure_is_by_analogy": true}, {"formula": "FeIr", "space_group": "Pm-3m", "share_of_atoms": 0.125, "formation_energy_eV_per_atom": -0.2, "structure_is_by_analogy": true}], "energy_above_that_mixture_meV_per_atom": 77}, "structure": {"cell": {"a": 2.826, "c": 6.644}, "sites": [["Ir", "2g", 0, 0, 0.2809], ["Fe", "1c", 0.5, 0.5, 0], ["Si", "1d", 0.5, 0.5, 0.5]], "relaxed_in": "r²SCAN", "before_relaxation": {"source": "a calculated one from the Alexandria database", "space_group": "P4/mmm", "cell": {"a": 2.846, "c": 6.662}, "sites": [["Ir", "2g", 0, 0, 0.2779], ["Fe", "1c", 0.5, 0.5, 0], ["Si", "1d", 0.5, 0.5, 0.5]]}}, "notes_on_the_results": {"notes": ["Another structure of this formula, one built by analogy in space group Fm-3m, lies 132 meV per atom above the crystal."]}, "run_times": {"relaxation_and_ground_state": ["The learned potential PET-OMat, first guess at the structure, which DFT may not use (4 atoms): 10 s on 4 vCPUs (AMD EPYC).", "Our DFT code, r²SCAN single point, 12 runs: from 5 s (4 atoms, 784 k-points, light settings) to 22 s (16 atoms, 196 k-points, spin-polarised, light settings) on 4 vCPUs (AMD EPYC), summing to 2.1 min.", "Our DFT code, r²SCAN single point (16 atoms, 216 k-points, spin-polarised, light settings): 7 s on 16 vCPUs (AMD EPYC).", "Our DFT code, r²SCAN relaxation (4 atoms, 648 k-points, spin-polarised, 5 steps): 14 s on 4 vCPUs (AMD EPYC).", "Our DFT code, r²SCAN relaxation, 3 runs (spin-polarised): from 9 s (8 atoms, 507 k-points, 5 steps) to 14 s (8 atoms, 360 k-points, 5 steps) on 16 vCPUs (AMD EPYC), summing to 33 s.", "Our DFT code, r²SCAN single point with band energies (8 atoms, 900 k-points, bands at 213 k-points, spin-polarised): 15 s on 16 vCPUs (AMD EPYC).", "Our DFT code, r²SCAN single point with density of states (8 atoms, 200 k-points, 1,600-point k-mesh for the density of states, spin-polarised): 8 s on 16 vCPUs (AMD EPYC).", "Our DFT code, r²SCAN+SOC single point with density of states (8 atoms, 200 k-points, 1,600-point k-mesh for the density of states): 22 s on 16 vCPUs (AMD EPYC).", "Together these used 33 vCPU-minutes."]}}